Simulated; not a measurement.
{"formula": "FePO4", "space_group": "Pnma", "property": "orbital make-up of the electronic states", "method": {"name": "r²SCAN+U (U = 2.5 eV on Fe), with Löwdin's projections of the states", "program": "our DFT code", "known_error": "In our tests on eleven compounds of Cr to Ni, VASP's U, which acts on other orbitals than our DFT code's, gave the d states 1 to 9 points more of the valence edge, in one made the lowest empty state another band's, and moved the d states' centre up by up to 0.4 eV and the anion's p down by up to 0.6 in the five where those were compared, while another choice of orbitals often changes a share by 10 to 60% of itself."}, "notes": ["Our DFT code projects the states on free atoms' orbitals, made orthogonal by Löwdin's method, and our own script averages over energy, so counts and shares are approximate.", "A shell's centre is the mean energy of the middle 80% of its filled states, over all its element's atoms, and its marks are the means around their 10% and 90% points. Its count includes its share of the bonds, so a formally empty shell has one too.", "What a shell has below the lowest energy that is counted, as in the 2s bands of N, O and F, is left out, so its count can be short.", "Energies are from the valence-band top, and states are counted down to −12 eV. A shell may have gaps between its marks, so its centre is a mean and needn't be a level. Weight in a distant band can pull a mark far out, and the centre too.", "The U lowers the filled states of the shell that it acts on and raises the empty ones, so these figures depend on its size.", "The shares of the highest filled and the lowest empty state are means over any states that are degenerate with them. Those within 0.3 eV can differ, since a flatter band nearby can outweigh that state.", "The rest of the states lies in shells that aren't named, such as most elements' outer s, or in no orbital, as between the atoms. Most metals' empty p shells aren't projected on, so their neighbours' counts and shares take in part of that weight.", "The remaining notes are on the crystal's structure and ground state.", "In our tests on oxides, the gap in r²SCAN with a U missed measured ones by 0.5 eV on average, and was about as often too wide as too narrow.", "r²SCAN+U can choose the wrong magnetic order, or give one to a crystal that really has none."], "values": {"filled_shells": {"Fe 3d": {"electrons_per_atom": 5.6, "centre_eV": -5.69, "lower_mark_eV": -7.4, "upper_mark_eV": -1.8}, "P 3p": {"electrons_per_atom": 1.0, "centre_eV": -5.07, "lower_mark_eV": -6.9, "upper_mark_eV": -2.4}, "O 2p": {"electrons_per_atom": 5.1, "centre_eV": -2.93, "lower_mark_eV": -6.7, "upper_mark_eV": -0.5}}, "shares_within_0.3_eV_of_the_valence_band_top_percent": {"O 2p": 90, "Fe 3d": 8, "the rest": 2}, "shares_within_0.3_eV_of_the_conduction_band_bottom_percent": {"Fe 3d": 90, "O 2p": 8, "P 3p": 1, "the rest": 1}, "shares_of_the_highest_filled_state_percent": {"O 2p": 82, "Fe 3d": 15, "the rest": 3}, "shares_of_the_lowest_empty_state_percent": {"Fe 3d": 92, "O 2p": 5, "P 3p": 1, "the rest": 2}}, "structure": {"cell": {"a": 9.853, "b": 5.814, "c": 4.807}, "sites": [["Fe", "4c", 0.2258, 0.25, 0.0437], ["P", "4c", 0.4055, 0.25, 0.5964], ["O", "4c", 0.0561, 0.25, 0.8407], ["O", "4c", 0.3811, 0.25, 0.2858], ["O", "8d", 0.1692, 0.5452, 0.2436]], "relaxed_in": "r²SCAN+U (U = 2.5 eV on Fe)", "starting_structure": "a measured one from the Crystallography Open Database"}, "ground_state": {"method": "r²SCAN+U", "program": "our DFT code", "energy_above_hull_meV_per_atom": 0, "magnetic_order": "antiferromagnetic"}, "run_times": {"this_property": ["Our DFT code, r²SCAN+U single point with density of states (24 atoms, 75 k-points, 720-point k-mesh for the density of states, spin-polarised): 2.0 min on 16 vCPUs (AMD EPYC)."]}}